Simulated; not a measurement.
{"formula": "La2Pd4CuGe3", "space_group": "P-4m2", "property": "plasma frequency and Fermi velocity", "method": {"name": "r²SCAN", "program": "The DFT code and BoltzTraP2 26.3.1", "known_error": "In our tests on 28 metals, its plasma frequencies missed the measured ones by 13% in the median and were mostly too high, most of all in the magnets Fe and FeSn, at 1.7 and 2.6 times the measured."}, "notes": ["BoltzTraP2 interpolated the bands from 276 irreducible k-points. The sums over the Fermi surface are at 300 K, without spin–orbit coupling. The plasma frequency is Drude's, unscreened. All electrons are taken to have one mean free path λ, which isn't calculated. Correlations that make electrons heavier are left out."], "structure": {"cell": {"a": 4.375, "c": 10.015}, "sites": [["La", "2g", 0, 0.5, 0.258], ["Pd", "1a", 0, 0, 0], ["Pd", "1b", 0.5, 0.5, 0], ["Pd", "2g", 0, 0.5, 0.6245], ["Cu", "1c", 0.5, 0.5, 0.5], ["Ge", "1d", 0, 0, 0.5], ["Ge", "2g", 0, 0.5, 0.8712]], "relaxed_in": "r²SCAN", "starting_structure": "a calculated one from the Alexandria database"}, "values": {"plasma_frequency_eV": 4.21, "rms_fermi_velocity_1e5_m_per_s": 4.97, "resistivity_times_mean_free_path_1e-16_ohm_m2": 14.9, "lowest_plasma_frequency_eV": 3.46, "highest_plasma_frequency_eV": 4.53, "resistivity_times_mean_free_path_along_best_axis_1e-16_ohm_m2": 13.0, "resistivity_times_mean_free_path_along_worst_axis_1e-16_ohm_m2": 21.2}, "ground_state": {"method": "r²SCAN", "program": "dft", "energy_above_hull_meV_per_atom": 7, "magnetic_order": "none"}, "notes_on_the_results": {"notes": ["The plasma frequency is 4.53 eV in the ab plane and 3.46 along c, with a root mean square of 4.21. On their own k-mesh, these sums have 0.52 states per eV and atom at the Fermi level.", "The resistivity times λ is 13.0 × 10⁻¹⁶ Ω m² in the ab plane and 21.2 along c, with a harmonic mean of 14.9."]}, "run_times": {"this_property": ["r²SCAN single point with band energies (10 atoms, 256 k-points, bands at 50 k-points): 25 s on 4 vCPUs (AMD EPYC).", "r²SCAN single point with band energies, 4 runs (10 atoms, 256 k-points): from 18 s (bands at 126 k-points) to 39 s (bands at 320 k-points) on 16 vCPUs (AMD EPYC), summing to 2.0 min.", "BoltzTraP2, band interpolation and Boltzmann transport, 3 runs (10 atoms, 7 bands): from 3 s (50 irreducible k-points) to 5 s (276 irreducible k-points) on 4 vCPUs (AMD EPYC), summing to 12 s.", "Together these used 34 vCPU-minutes."]}}